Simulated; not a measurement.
{"material": "amorphous SiO₂/largely crystalline HfO₂ with an oxide layer of 50% Eu and 50% Lu, at 10.9×10¹⁴ cations/cm²", "family": "thinner and thicker dipole layers between amorphous silica and largely crystalline hafnia", "design": {"dopant": "Eu", "codopant": "Lu", "share": 50, "cations": 12}, "added_cations_1e14_per_cm2": {"Eu": 5.44, "Lu": 5.44}, "method": "Learned potentials made this structure. NEP89 quenched the two films, and PET-MAD relaxed them, and then, with every mass set to 25 u, melted the middle of the stack at 5000 K, held it at 3200 K for 4.5 ps, cooled it to 1400 K in 9 ps and then to 100 K, and relaxed it. r²SCAN in VASP at 420 eV (PAW, Γ point, dipole correction) then relaxed it for up to 12 steps, towards 0.12 eV/Å. Atoms tagged 0 stayed where the potentials put them, and those tagged 2 moved as one body. A threshold shift is the vacuum step of a blank, which is the same stack with a layer of HfO₂, less this stack's. The learned potential is poor for open 4f shells, so it melted Y in place of Eu, and only the DFT relaxation tells the two apart. There Eu is trivalent, with its 4f electrons held in the core, so their levels are left out of the gap. Our DFT code has no PAW file of Eu, Gd or Yb with 4f in the core, so VASP calculated these cells. The undoped ones are our DFT code's. The blank's layer has as many cations as this one. What HSE06 adds to the blank is taken from a blank with eight. No cell was tested for whether bonds still join the silica to the hafnia.", "check_against_measurements": "At this dose the method failed its check. With La, Al and Y, mean shifts from the blank were 0.37 V off, where predicting no shift gives 0.29, though the three came out in the measured order. From the stack with no layer, which wasn't the check's zero, they were 0.20 V off. The measured values were interpolated or scaled from other doses, and the other elements and quantities are unchecked at this one. No measured shift was compared for Eu. No measured shift was compared for Lu.", "limits": "There is no silicon channel, gate metal or fixed charge, and the layer was put at the interface by hand. The potentials have no explicit long-range electrostatics. PET-MAD's energies favour large dipoles more than r²SCAN's do, so it probably exaggerates differences between layers. The slab's free faces can set its gap. The melt's height is fixed by an assumed volume for each oxide, which the added thickness mostly repeats.", "note": "This is one small glass. Its step scatters from glass to glass by 0.6 to 1.2 V, depending on the layer, so only the mean of many is a prediction. A state's shares are of its weight inside VASP's PAW spheres, and another division would give other shares.", "zero_of_the_shifts": "The blank only adds HfO₂ to HfO₂, which should shift nothing, yet its vacuum step lies 0.41 ± 0.05 V from that of the stack with no layer, for an unknown cause. So the zero of these shifts is unsure by about that much, and those from the blank were mostly more negative than the measured ones.", "threshold_shift_of_all_cells_V": {"mean": -0.545, "standard_error": 0.083, "cells": 128, "mean_from_the_stack_with_no_layer": -0.135}, "r2SCAN": {"vacuum_step_hafnia_less_silica_eV": -0.431, "slab_gap_eV": 4.309, "highest_filled_state_shares": {"Si": 0.0, "O": 0.94, "Hf": 0.05, "Eu": 0.01, "Lu": 0.0}, "lowest_empty_state_shares": {"Si": 0.04, "O": 0.24, "Hf": 0.08, "Eu": 0.49, "Lu": 0.15}, "threshold_shift_V": -1.292, "largest_force_left_eV_per_angstrom": 0.109, "dopants": {"Eu": {"effective_coordination_number": 4.95, "oxygen_bond_angstrom": 2.267, "share_of_its_oxygens_on_Si": 0.62, "share_of_its_oxygens_on_Hf": 0.17}, "Lu": {"effective_coordination_number": 5.41, "oxygen_bond_angstrom": 2.196, "share_of_its_oxygens_on_Si": 0.56, "share_of_its_oxygens_on_Hf": 0.26}}, "Si_O_Si_bridges": 38, "oxygens_on_one_Si": 20, "O_O_bonds": 0}, "structure_from_the_learned_potentials": {"cell_angstrom": [10.5, 10.5, 31.0], "elements": "Si Si O O Si O O Si O Si Si Si O O O O Si Si O O O O Si O O O O O Si O Si O O O O O Si O Si O Si O O O O O O O O O Si O Si Si Si Si O Si O O O O O Si Si O O O O O O Si O O O O O O Hf O O O O O Hf O O Hf O Hf O O Hf O O O Hf Hf O Hf Hf O O Hf O O O O Hf Hf O Hf Hf Hf O O O O Hf O O O O O O O Hf O Hf Hf O O Hf O O O O Hf Hf Hf O Hf O O O O O O O Eu O Eu Eu O Eu O O O Lu O O Lu Eu Lu O O Eu O O Lu Lu O O Lu", "tags": "100111101110010111010010101001011010100111000111111010001110000100111010112212212112222221111121121222211212222121211112221111112122212121211122111111111111111111111111111111", "positions_angstrom": [[3.314, 1.389, 14.749], [10.06, 7.42, 6.583], [2.42, 7.739, 7.721], [3.736, 8.191, 10.078], [8.284, 1.656, 12.406], [0.689, 3.34, 9.864], [7.151, 6.086, 10.349], [6.4, 3.985, 7.129], [6.188, 9.777, 11.115], [0.754, 0.762, 16.357], [7.099, 0.836, 16.973], [7.18, 6.887, 6.276], [9.618, 8.591, 7.634], [4.514, 2.023, 11.555], [2.889, 2.609, 8.645], [2.133, 1.046, 10.753], [10.219, 3.511, 11.172], [7.47, 4.578, 9.943], [6.654, 5.325, 6.186], [7.772, 2.909, 13.349], [2.307, 5.9, 5.925], [6.117, 7.909, 5.546], [4.986, 3.601, 11.393], [0.992, 3.598, 7.119], [3.994, 4.33, 10.329], [8.722, 7.001, 5.717], [0.791, 9.408, 10.126], [6.251, 1.048, 8.693], [8.091, 9.01, 7.999], [0.227, 4.398, 12.437], [3.432, 8.661, 8.571], [2.583, 1.602, 13.292], [4.725, 7.781, 12.553], [0.709, 1.144, 8.567], [2.238, 0.632, 15.674], [4.889, 4.062, 7.699], [0.6, 8.735, 11.603], [2.571, 5.163, 8.4], [4.986, 8.916, 6.171], [2.073, 7.965, 12.01], [1.583, 0.168, 9.51], [10.053, 7.518, 11.545], [0.806, 8.001, 5.679], [0.138, 6.085, 7.344], [6.625, 2.439, 6.548], [7.014, 9.949, 16.05], [6.39, 3.59, 10.638], [0.836, 4.785, 15.066], [8.027, 0.333, 13.303], [8.905, 4.169, 10.53], [3.606, 8.475, 11.656], [2.778, 10.134, 8.564], [3.23, 1.089, 11.912], [1.266, 2.675, 8.454], [3.678, 4.028, 8.765], [6.469, 0.862, 7.068], [5.054, 4.276, 12.857], [6.827, 8.376, 16.465], [4.819, 0.807, 14.458], [7.447, 4.266, 8.328], [7.717, 10.283, 7.012], [4.834, 8.659, 7.777], [3.55, 8.438, 5.484], [6.879, 0.284, 10.062], [1.484, 5.181, 7.174], [7.299, 7.582, 7.762], [9.828, 2.12, 12.025], [7.98, 9.589, 9.498], [7.674, 1.392, 10.905], [5.354, 0.035, 6.143], [3.728, 10.043, 12.116], [2.321, 7.546, 6.106], [4.987, 0.857, 21.639], [5.404, 9.567, 19.978], [3.586, 4.35, 25.465], [6.032, 7.844, 25.512], [7.981, 9.371, 19.685], [6.351, 6.092, 23.7], [7.468, 0.844, 23.98], [2.36, 6.148, 19.902], [3.631, 6.089, 23.504], [2.572, 9.622, 19.86], [2.494, 7.878, 21.85], [8.885, 9.592, 23.503], [7.469, 4.344, 23.986], [8.839, 7.845, 25.461], [3.585, 0.845, 25.455], [2.22, 7.842, 23.982], [6.027, 0.84, 25.505], [1.408, 4.256, 19.818], [5.348, 2.645, 19.962], [7.743, 0.71, 21.793], [9.088, 9.62, 21.373], [7.881, 6.175, 19.79], [8.833, 0.846, 25.457], [6.27, 7.818, 17.879], [1.352, 7.977, 20.032], [10.133, 6.092, 25.089], [0.051, 9.684, 19.918], [2.22, 4.344, 23.986], [4.885, 9.59, 25.084], [6.35, 2.594, 23.698], [1.105, 9.593, 23.702], [6.479, 4.322, 20.186], [2.47, 0.874, 21.801], [6.03, 4.339, 25.516], [8.853, 4.644, 16.238], [8.879, 2.598, 23.504], [4.882, 6.091, 25.092], [2.217, 0.844, 23.985], [3.63, 2.6, 23.506], [9.004, 6.148, 21.423], [7.472, 7.842, 23.986], [3.884, 2.615, 21.408], [1.101, 6.092, 23.695], [0.892, 0.561, 17.96], [7.096, 4.05, 18.26], [10.302, 0.96, 21.527], [9.251, 2.667, 21.342], [8.837, 4.35, 25.462], [3.633, 9.59, 23.5], [1.1, 2.593, 23.695], [10.267, 4.588, 21.055], [7.722, 7.885, 21.833], [3.066, 6.082, 14.59], [10.286, 7.672, 21.305], [1.277, 0.887, 20.036], [5.307, 5.988, 19.758], [10.132, 9.592, 25.091], [3.853, 6.065, 21.367], [0.782, 7.84, 25.512], [0.776, 0.844, 25.514], [4.882, 2.593, 25.091], [4.988, 4.378, 21.703], [0.78, 4.34, 25.512], [7.782, 4.343, 21.833], [3.589, 7.843, 25.454], [3.925, 9.577, 21.401], [10.131, 2.593, 25.089], [6.437, 7.812, 20.036], [2.452, 4.3, 21.768], [6.386, 0.87, 20.102], [6.356, 9.591, 23.692], [8.879, 6.094, 23.504], [8.551, 0.821, 17.73], [1.246, 4.745, 17.843], [7.218, 2.155, 16.057], [8.377, 7.756, 16.509], [7.645, 8.175, 13.218], [2.677, 4.566, 16.119], [0.004, 2.175, 15.986], [7.889, 7.856, 11.155], [6.034, 9.618, 13.425], [10.498, 2.635, 19.544], [10.336, 6.301, 16.543], [0.012, 7.314, 14.64], [5.609, 4.836, 15.573], [5.906, 7.762, 15.284], [5.021, 6.2, 14.011], [3.677, 2.834, 15.38], [7.92, 2.472, 19.928], [9.746, 3.498, 14.518], [1.198, 6.171, 13.345], [9.404, 9.091, 14.201], [5.989, 0.823, 18.092], [0.398, 7.646, 18.235], [6.954, 5.646, 17.019], [5.0, 7.753, 21.561], [2.575, 2.587, 19.78], [5.874, 2.931, 14.61], [9.623, 9.434, 18.0], [10.293, 10.018, 15.933], [0.255, 9.763, 12.753], [8.93, 2.916, 17.867]]}, "structure_after_r2SCAN": {"cell_angstrom": [10.5, 10.5, 31.0], "elements": "Si Si O O Si O O Si O Si Si Si O O O O Si Si O O O O Si O O O O O Si O Si O O O O O Si O Si O Si O O O O O O O O O Si O Si Si Si Si O Si O O O O O Si Si O O O O O O Si O O O O O O Hf O O O O O Hf O O Hf O Hf O O Hf O O O Hf Hf O Hf Hf O O Hf O O O O Hf Hf O Hf Hf Hf O O O O Hf O O O O O O O Hf O Hf Hf O O Hf O O O O Hf Hf Hf O Hf O O O O O O O Eu O Eu Eu O Eu O O O Lu O O Lu Eu Lu O O Eu O O Lu Lu O O Lu", "tags": "100111101110010111010010101001011010100111000111111010001110000100111010112212212112222221111121121222211212222121211112221111112122212121211122111111111111111111111111111111", "positions_angstrom": [[3.265, 1.367, 14.693], [10.06, 7.42, 6.583], [2.42, 7.739, 7.721], [3.725, 8.153, 10.051], [8.281, 1.553, 12.398], [0.674, 3.328, 9.854], [7.017, 5.917, 10.418], [6.4, 3.985, 7.129], [6.106, 9.727, 11.039], [0.692, 0.662, 16.201], [6.992, 0.738, 16.793], [7.18, 6.887, 6.276], [9.618, 8.591, 7.634], [4.434, 1.958, 11.495], [2.889, 2.609, 8.645], [2.054, 0.972, 10.752], [10.175, 3.391, 11.144], [7.413, 4.45, 9.952], [6.654, 5.325, 6.186], [7.765, 2.821, 13.308], [2.307, 5.9, 5.925], [6.117, 7.909, 5.546], [4.955, 3.508, 11.338], [0.992, 3.598, 7.119], [3.964, 4.323, 10.334], [8.722, 7.001, 5.717], [0.758, 9.325, 9.998], [6.251, 1.048, 8.693], [8.091, 9.01, 7.999], [0.167, 4.264, 12.41], [3.432, 8.661, 8.571], [2.506, 1.582, 13.249], [4.677, 7.701, 12.477], [0.709, 1.144, 8.567], [2.212, 0.551, 15.593], [4.889, 4.062, 7.699], [0.53, 8.602, 11.443], [2.571, 5.163, 8.4], [4.986, 8.916, 6.171], [2.024, 7.959, 11.935], [1.544, 0.126, 9.479], [10.079, 7.315, 11.306], [0.806, 8.001, 5.679], [0.138, 6.085, 7.344], [6.625, 2.439, 6.548], [6.859, 9.892, 15.821], [6.314, 3.409, 10.515], [0.891, 4.683, 14.97], [8.014, 0.223, 13.272], [8.841, 4.022, 10.524], [3.562, 8.44, 11.622], [2.778, 10.134, 8.564], [3.164, 1.033, 11.891], [1.266, 2.675, 8.454], [3.678, 4.028, 8.765], [6.469, 0.862, 7.068], [5.089, 4.182, 12.793], [6.735, 8.329, 16.298], [4.776, 0.83, 14.368], [7.447, 4.266, 8.328], [7.717, 10.283, 7.012], [4.834, 8.659, 7.777], [3.55, 8.438, 5.484], [6.844, 0.248, 10.048], [1.484, 5.181, 7.174], [7.299, 7.582, 7.762], [9.824, 1.986, 11.977], [7.978, 9.59, 9.485], [7.651, 1.321, 10.908], [5.354, 0.035, 6.143], [3.683, 9.996, 12.116], [2.321, 7.546, 6.106], [4.833, 0.776, 21.383], [5.308, 9.477, 19.775], [3.443, 4.249, 25.179], [5.889, 7.743, 25.227], [7.893, 9.223, 19.43], [6.208, 5.991, 23.415], [7.325, 0.743, 23.694], [2.234, 6.057, 19.68], [3.488, 5.988, 23.218], [2.455, 9.531, 19.622], [2.373, 7.788, 21.596], [8.742, 9.491, 23.218], [7.326, 4.242, 23.701], [8.696, 7.744, 25.175], [3.442, 0.744, 25.17], [2.077, 7.74, 23.696], [5.884, 0.739, 25.22], [1.265, 4.156, 19.624], [5.201, 2.55, 19.708], [7.582, 0.568, 21.535], [8.953, 9.52, 21.121], [7.766, 6.096, 19.478], [8.69, 0.745, 25.171], [6.131, 7.794, 17.691], [1.241, 7.895, 19.824], [9.99, 5.991, 24.804], [-0.053, 9.586, 19.729], [2.077, 4.242, 23.701], [4.742, 9.489, 24.798], [6.207, 2.493, 23.412], [0.962, 9.492, 23.416], [6.329, 4.202, 19.948], [2.33, 0.777, 21.55], [5.887, 4.238, 25.23], [8.8, 4.522, 16.069], [8.736, 2.496, 23.218], [4.739, 5.99, 24.806], [2.074, 0.743, 23.699], [3.487, 2.499, 23.22], [8.853, 6.061, 21.15], [7.328, 7.741, 23.7], [3.738, 2.517, 21.146], [0.958, 5.991, 23.409], [0.768, 0.474, 17.8], [7.014, 3.891, 18.067], [10.137, 0.878, 21.279], [9.115, 2.585, 21.088], [8.694, 4.249, 25.176], [3.49, 9.489, 23.214], [0.957, 2.492, 23.409], [10.11, 4.511, 20.803], [7.575, 7.768, 21.566], [3.11, 6.051, 14.419], [10.142, 7.553, 21.04], [1.137, 0.796, 19.827], [5.198, 5.867, 19.461], [9.989, 9.491, 24.805], [3.724, 5.969, 21.103], [0.639, 7.739, 25.226], [0.633, 0.743, 25.228], [4.739, 2.492, 24.805], [4.838, 4.283, 21.433], [0.637, 4.239, 25.226], [7.636, 4.261, 21.558], [3.446, 7.742, 25.169], [3.8, 9.482, 21.141], [9.988, 2.492, 24.803], [6.316, 7.729, 19.802], [2.309, 4.203, 21.514], [6.242, 0.788, 19.881], [6.213, 9.49, 23.407], [8.736, 5.993, 23.218], [8.446, 0.679, 17.532], [1.151, 4.67, 17.69], [7.147, 2.091, 15.943], [8.311, 7.79, 16.368], [7.619, 8.03, 13.139], [2.807, 4.628, 16.09], [-0.079, 2.054, 15.815], [7.865, 7.74, 11.064], [5.968, 9.558, 13.396], [10.363, 2.551, 19.323], [10.31, 6.186, 16.402], [-0.04, 7.217, 14.455], [5.503, 4.781, 15.482], [5.849, 7.682, 15.115], [5.05, 6.127, 13.866], [3.633, 2.804, 15.316], [7.786, 2.329, 19.702], [9.771, 3.445, 14.406], [1.216, 6.069, 13.182], [9.327, 8.963, 14.11], [5.858, 0.707, 17.886], [0.336, 7.604, 18.036], [6.908, 5.612, 16.942], [4.859, 7.637, 21.277], [2.429, 2.49, 19.546], [5.829, 2.894, 14.548], [9.54, 9.333, 17.818], [10.272, 9.895, 15.766], [0.035, 9.604, 12.559], [8.819, 2.772, 17.642]]}, "run_times": ["melt and quench of 2 cells with the learned potential PET-MAD, 64 runs (174 atoms): 2,977 to 5,186 s each on 4 vCPUs (AMD EPYC, Intel Xeon).", "r²SCAN relaxation in VASP, 128 runs (174 atoms): 2,202 to 7,858 s each on 16 vCPUs (AMD EPYC, Intel Xeon).", "HSE06 single point in VASP, 4 runs (174 atoms): 1,638 to 2,605 s each on 16 vCPUs (AMD EPYC, Intel Xeon)."]}